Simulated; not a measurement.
{"formula": "RbK2Sn2Br7", "space_group": "Imm2", "property": "effective masses", "method": {"name": "r²SCAN+rVV10 without spin–orbit coupling or phonons, as the bare bands' conductivity masses, averaged over each edge's carriers at 300 K", "program": "The DFT code and BoltzTraP2 26.3.1", "known_error": "In our tests against HSE06 with spin–orbit coupling, r²SCAN's mean masses were 8% off for the electrons of 12 semiconductors and 13% off for the holes of nine, which were mostly too light."}, "notes": ["A carrier's mass is the harmonic mean over directions.", "The distance to the next band is the least at one k-point, among the states within 0.1 eV of the edge.", "Spin–orbit coupling on its heavy atoms can change the masses markedly.", "Values are capped at 50 mₑ. A heavier mass is only rough, and the interpolation's noise can make it far too light.", "Coordinates of k are in the reciprocal axes of the conventional cell.", "The remaining notes are on the crystal's structure and ground state.", "The gap of a halide in r²SCAN+rVV10 is typically 25 to 35% too narrow, by our tests.", "With spin–orbit coupling a gap in r²SCAN+rVV10 is usually too narrow, so it needn't be nearer the real one than the gap without."], "caution": "The crystal's structure or ground state is in some doubt; see the notes after the results.", "values": {"electron_mass_mₑ": 0.34, "electron_masses_by_direction_mₑ": {"along a": 0.12, "along c": 1.6, "along b": "over 50"}, "electron_density_of_states_mass_mₑ": 1.3, "effective_density_of_conduction_states_at_300_K_per_cm3": 3.9e+19, "conduction_bottom_at": "zone-boundary point k = (0.5, 0.5, 0.5)", "distance_to_the_next_conduction_band_eV": 0.29, "hole_mass_mₑ": 0.53, "hole_masses_by_direction_mₑ": {"along a": 0.2, "along c": 1.3, "along b": "over 50"}, "hole_density_of_states_mass_mₑ": 1.4, "effective_density_of_valence_states_at_300_K_per_cm3": 4.3e+19, "valence_top_at": "zone-boundary point k = (0.5, 0.5, 0.5)", "distance_to_the_next_valence_band_eV": 0.41}, "structure": {"cell": {"a": 6.058, "b": 22.959, "c": 6.344}, "sites": [["Rb", "2a", 0, 0, 0], ["K", "4d", 0, 0.2617, 0.5056], ["Sn", "4d", 0, 0.3806, 0.9514], ["Br", "2b", 0, 0.5, 0.8402], ["Br", "4d", 0, 0.1144, 0.4485], ["Br", "4d", 0, 0.2496, 1.0097], ["Br", "4d", 0, 0.4017, 0.3644]], "relaxed_in": "r²SCAN+rVV10", "starting_structure": "a calculated one from the Alexandria database"}, "ground_state": {"method": "r²SCAN+rVV10", "program": "dft", "energy_above_hull_meV_per_atom": 66, "magnetic_order": "none"}, "notes_on_the_results": {"notes": ["Electrons, whose edge lies at the zone-boundary point k = (0.5, 0.5, 0.5): 0.12 mₑ along a, 1.64 along c and 660 along b, with a harmonic mean of 0.34. Their density-of-states mass, with all bands and valleys, is 1.35 mₑ. At the edge's own wavevector, the next band lies 0.31 eV higher. Among the states within 0.1 eV of the edge, that vertical distance falls to about 0.29 eV.", "Holes, whose edge lies at the zone-boundary point k = (0.5, 0.5, 0.5): 0.20 mₑ along a, 1.29 along c and 2300 along b, with a harmonic mean of 0.53. Their density-of-states mass, with all bands and valleys, is 1.44 mₑ. At the edge's own wavevector, the next band lies 0.42 eV lower. Among the states within 0.1 eV of the edge, that vertical distance falls to about 0.41 eV.", "The remaining notes are on the crystal's structure and ground state.", "The crystal's relaxation moved far from the starting structure."]}, "run_times": {"this_property": ["r²SCAN+rVV10 single point with band energies, 6 runs (12 atoms, 24 k-points): from 11 s (bands at 32 k-points) to 52 s (bands at 320 k-points) on 16 vCPUs (Intel Xeon), summing to 3.3 min.", "r²SCAN+rVV10 single point with band energies (12 atoms, 24 k-points, bands at 1 k-point): 15 s on 4 vCPUs (Intel Xeon).", "BoltzTraP2, band interpolation and Boltzmann transport (12 atoms, 5 bands, 641 irreducible k-points): 12 s on 4 vCPUs (AMD EPYC).", "Together these used 55 vCPU-minutes."]}}